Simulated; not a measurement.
{"formula": "V5Sn", "space_group": "Cmmm", "property": "magnetocrystalline anisotropy and orbital moments", "method": {"name": "r²SCAN with spin–orbit coupling, in the projected form, by second variation, summed by tetrahedra", "program": "dft", "known_error": "On 20 ferromagnetic metals in our tests, given their measured structures and orders, it had the measured easy direction for 16 and the anisotropy constant within a factor of two for 10, but another order can reverse its sign. r²SCAN has no unique form for spins that can tilt. On 60 random magnets with small cells, in the DFT code but with smearing, older PAW data and coarser k-meshes, the spin–orbit part in its multicollinear form, which we trust less, differed from the projected form's by a median of 21%, and had the other sign for 6. In the projected form, second variation came within 10% of self-consistent runs for 56 of the 58 of those that had both."}, "notes": ["In the calculated order, spins are opposed in all of the V2–V2 pairs at 2.79 Å and in all of the V1–V2 pairs at 3.16 Å. An element's sites are numbered as they come in the structure. The real crystal's pattern can be another.", "The anisotropy is for 0 K, and includes the dipolar energy. We haven't tested the orbital moments against measurements."], "caution": "The crystal's structure or ground state is in some doubt; see the notes after the results.", "values": {"anisotropy_constant_MJ_per_m3": 0.051, "anisotropy_energy_meV_per_magnetic_atom": 0.0094, "easy_axis": "a", "hard_axis": "c", "direction_is_clear_of_the_k_point_error": true, "orbital_moments_μB": {"spins along a": {"V1": -0.01, "V2": -0.013}, "spins along b": {"V1": -0.011, "V2": -0.014}}}, "structure": {"cell": {"a": 4.355, "b": 12.629, "c": 3.191}, "sites": [["V", "2a", 0, 0, 0], ["V", "4i", 0, 0.319, 0], ["V", "4j", 0, 0.163, 0.5], ["Sn", "2c", 0.5, 0, 0.5]], "relaxed_in": "r²SCAN", "starting_structure": "a calculated one from the Alexandria database"}, "ground_state": {"method": "r²SCAN", "program": "dft", "energy_above_hull_meV_per_atom": null, "magnetic_order": "antiferromagnetic"}, "notes_on_the_results": {"notes": ["Spin–orbit coupling is added to the collinear state by second variation. In r²SCAN the spin moments within atomic spheres are V1 ±0.88, V2 ±1.01 μB.", "The easiest direction is a. Spins along b cost 0.0094 meV per magnetic atom more, and along c, the hardest, 0.0136. The barrier between the first two is K = 0.051 MJ/m³, to within about 0.003 from the k-points and how they are summed.", "In meV per magnetic atom, the energy along b less that along a is made of +0.0114 from spin–orbit coupling in second variation with smearing, −0.0012 from removing the smearing and −0.0009 from the dipolar fields between the atoms (without a sample's shape). Half the change in each element's spin–orbit energy is V +0.0056, Sn +0.0057. That splits what two elements cause together equally between them, and would add up to the first part if second order were exact.", "Orbital moments are means over a site's atoms, projected on orthogonalised (Löwdin) atomic orbitals, in second variation, and positive where parallel to the atom's spin.", "The dipolar part is summed over the spin density of the run without spin–orbit coupling. It leaves out each atom's field on itself, taking an atom to be all the points that lie nearest to it. With touching spheres as the atoms, it would be −0.0006 meV per magnetic atom, in place of −0.0009.", "In its projected form, r²SCAN sees the spin density only along the direction that is being tested, so a tilt of the spins away from that direction has no exchange field.", "The finest k-mesh has 1,944 points. The directions' energies are summed on it by tetrahedra, which have no smearing but converge more slowly with the k-mesh. The density, the spin and orbital moments and the elements' shares have a Gaussian smearing of 0.1 eV. The PAW data and the cutoff, of 429 eV, are the defaults of the DFT code.", "The remaining notes are on the crystal's structure and ground state.", "DFT often gives a metal weak moments that the real one lacks, so this one's may not be real.", "The energy above the hull isn't given."]}, "run_times": {"this_property": ["r²SCAN single point (12 atoms, 243 k-points, spin-polarised): 40 s on 4 vCPUs (Intel Xeon).", "NumPy and SciPy, dipolar sum over the spin density: 7 s on 4 vCPUs (Intel Xeon).", "r²SCAN single point with force-theorem magnetic anisotropy, continued from the converged state (12 atoms, 243 k-points, 1,944-point k-mesh for the non-self-consistent bands, spin-polarised): 6.3 min on 4 vCPUs (Intel Xeon).", "Together these used 29 vCPU-minutes."]}}